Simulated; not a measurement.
{"formula": "SrFeF4", "space_group": "C2/c", "property": "magnetic ordering temperature, exchange couplings and magnons", "method": {"name": "r²SCAN+U (U = 2.5 eV on Fe) fit to collinear orders' energies, with a classical Monte Carlo", "program": "The DFT code and UppASD 6.0.2", "known_error": "On oxides and fluorides with a U it was mostly too low, and came within a quarter of the measured ordering temperature for 7 of 9 in our first test but only 1 of 11 in a second, where it gave 0.1 to 2 times the measured one, and it was far too high for a ferromagnetic iodide."}, "notes": ["These values belong to the calculated collinear order, which may well not be the real one, and another order would have others.", "The couplings are from the energies of collinear orders, with the relaxed crystal held. 16 runs were made, in cells of up to 24 atoms. The k-meshes have 30 to 60 points.", "The model leaves out anisotropy, which can hold a collinear order against a small gain.", "The Curie–Weiss temperature is much rougher than an ordering temperature, and can have the wrong sign where couplings compete.", "A coupling's neighbours are the number of such pairs that an atom of its first site has, on average.", "With the same couplings, quantum spins S would have mean-field and Curie–Weiss temperatures (S + 1)/S times as large as these classical ones.", "With a U the couplings and magnons may still be too strong. Classical spins order too low, which can hide that in the temperature.", "The remaining notes are on the crystal's structure and ground state.", "In our tests on five chlorides and bromides, the gap in r²SCAN with a U was up to 1.5 eV too narrow. We have tested no fluoride, whose gap may be several eV too narrow.", "r²SCAN+U can choose the wrong magnetic order, or give one to a crystal that really has none.", "With a U, an order of the d orbitals can distort a crystal far more than it really does."], "caution": "Some of these results are doubtful; see the notes after them.", "structure": {"cell": {"a": 7.277, "b": 11.537, "c": 5.376, "beta": 130.06}, "sites": [["Sr", "4e", 0, 0.1337, 0.25], ["Fe", "4e", 0, 0.5908, 0.25], ["F", "8f", 0.1381, 0.2926, 0.6337], ["F", "8f", 0.235, 0.472, 0.2185]], "relaxed_in": "r²SCAN+U (U = 2.5 eV on Fe)", "starting_structure": "a calculated one from the Alexandria database"}, "values": {"curie_temperature_K": null, "mean_field_temperature_K": null, "curie_weiss_temperature_K": -0.75, "model_keeps_the_order": false, "magnon_bandwidth_meV": null, "mean_spins_with_what_they_induce_μB": {"Fe": 4.0}, "chief_couplings": [{"pair": "Fe–Fe", "distance_Å": 3.41, "neighbours": 2, "J_meV": 0.04}, {"pair": "Fe–Fe", "distance_Å": 4.62, "neighbours": 2, "J_meV": -0.04}, {"pair": "Fe–Fe", "distance_Å": 5.38, "neighbours": 2, "J_meV": -0.04}, {"pair": "Fe–Fe", "distance_Å": 5.61, "neighbours": 2, "J_meV": -0.01}, {"pair": "Fe–Fe", "distance_Å": 6.28, "neighbours": 2, "J_meV": 0.0}, {"pair": "Fe–Fe", "distance_Å": 6.82, "neighbours": 2, "J_meV": -0.04}, {"pair": "Fe–Fe", "distance_Å": 6.82, "neighbours": 4, "J_meV": 0.0}]}, "ground_state": {"method": "r²SCAN+U", "program": "dft", "energy_above_hull_meV_per_atom": 30, "magnetic_order": "ferromagnetic", "kind_of_order_is_decided_in_this_method": false}, "notes_on_the_results": {"notes": ["They are fitted to E = −Σ J e·e over pairs of unit vectors, so a positive J favours parallel spins. There are 7 couplings, out to 6.8 Å, which take in those of longer bonds. The fit misses the energies by 0.00 meV per spin, where those energies span 0.24 meV per spin. One of the orders lies 0.16 meV per spin below the calculated order.", "All of one atom's couplings add up to: Fe −0.19 meV.", "Cooled in UppASD, the model ends in a spiral with a period of about 8.1 Å, 0.19 meV per spin below this order. In that state the Fe–Fe pairs at 5.38 Å that are parallel in this order have a mean cosine of −0.31, and the Fe–Fe pairs at 6.82 Å that are parallel in this order have a mean cosine of −0.90.", "In a classical Monte Carlo (UppASD) the cooled state orders at 0.44 K, against 0.73 K in mean field. Since that state isn't the collinear order that was calculated, neither of its temperatures is given as a value.", "The remaining notes are on the crystal's structure and ground state.", "The crystal's relaxation began in space group I4_1/a with 12 atoms in the primitive cell, and didn't keep that symmetry.", "The magnetic order is undecided, since the lowest states are too close to rank with confidence.", "The gap depends on the order: in r²SCAN+U and on the same k-points, another state, with opposed spins and no net moment, has a gap that is 0.07 eV wider."]}, "run_times": {"this_property": ["r²SCAN+U single point, 5 runs (spin-polarised): from 10 s (12 atoms, 60 k-points) to 50 s (24 atoms, 30 k-points) on 4 vCPUs, summing to 2.0 min.", "r²SCAN+U single point, 11 runs (24 atoms, spin-polarised): from 8 s (32 k-points) to 15 s (30 k-points) on 16 vCPUs (AMD EPYC), summing to 2.0 min.", "UppASD, classical Heisenberg Monte Carlo temperature scan with the model's ground state (2 spins and 16 couplings per cell, supercells of some thousands of spins): 38 s on 16 vCPUs (AMD EPYC).", "Together these used 51 vCPU-minutes."]}}